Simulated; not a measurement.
{"formula": "C3H16N2O8P2", "space_group": "C2/c", "property": "effective masses", "method": {"name": "r²SCAN+rVV10 without spin–orbit coupling or phonons, as the bare bands' conductivity masses, averaged over each edge's carriers at 300 K", "program": "The DFT code and BoltzTraP2 26.3.1"}, "notes": ["A carrier's mass is the harmonic mean over directions.", "The distance to the next band is the least at one k-point, among the states within 0.1 eV of the edge.", "A density-of-states mass gives the effective density of states at 300 K, and can lie under the conductivity mass where a band isn't parabolic.", "Values are capped at 50 mₑ. A heavier mass is only rough, and the interpolation's noise can make it far too light.", "Coordinates of k are in the reciprocal axes of the conventional cell.", "The remaining notes are on the crystal's structure and ground state.", "In a crystal of molecules, the gap in r²SCAN+rVV10 was typically 35 to 45% narrower than by G₀W₀ in our tests."], "caution": "Some of these results are doubtful; see the notes after them.", "structure": {"cell": {"a": 18.473, "b": 4.474, "c": 14.645, "beta": 127.13}, "sites": [["C", "4e", 0, 0.1393, 0.25], ["C", "8f", 0.0835, 0.3304, 0.2972], ["H", "8f", -0.009, 0.2223, 0.943], ["H", "8f", 0.0118, -0.0046, 0.3182], ["H", "8f", 0.0751, 0.4702, 0.2303], ["H", "8f", 0.0974, 0.4725, 0.3666], ["H", "8f", 0.1566, 0.3896, 0.6498], ["H", "8f", 0.1576, 0.0146, 0.2803], ["H", "8f", 0.177, 0.0106, 0.4104], ["H", "8f", 0.2215, 0.2797, 0.3786], ["P", "8f", 0.1374, 0.1575, 0.0776], ["O", "8f", 0.0506, 0.3148, 0.9706], ["O", "8f", 0.1072, 0.084, 0.6222], ["O", "8f", 0.1881, 0.4099, 0.1711], ["O", "8f", 0.1976, 0.048, 0.0477], ["N", "8f", 0.1649, 0.1411, 0.3441]], "relaxed_in": "r²SCAN+rVV10", "starting_structure": "a measured one from the Crystallography Open Database"}, "values": {"electron_mass_mₑ": 0.79, "electron_masses_by_direction_mₑ": {"along b": 0.66, "at 15° from c": 0.78, "at 15° from the normal to the bc plane": 1.0}, "electron_density_of_states_mass_mₑ": 0.79, "effective_density_of_conduction_states_at_300_K_per_cm3": 1.8e+19, "conduction_bottom_at": "Γ", "distance_to_the_next_conduction_band_eV": 0.54, "hole_mass_mₑ": 35, "hole_masses_by_direction_mₑ": {"along b": 22, "at 10° from a": 28, "at 10° from the normal to the ab plane": "over 50"}, "hole_density_of_states_mass_mₑ": 21, "effective_density_of_valence_states_at_300_K_per_cm3": 2.5e+21, "valence_top_at": "zone-boundary point k = (0.5, 0.5, 0)", "distance_to_the_next_valence_band_eV": 0.0}, "ground_state": {"method": "r²SCAN+rVV10", "program": "dft", "energy_above_hull_meV_per_atom": 39, "magnetic_order": "none"}, "notes_on_the_results": {"notes": ["Holes, whose edge lies at the zone-boundary point k = (0.5, 0.5, 0): 22.4 mₑ along b, 27.5 at 10° from a and 210 at 10° from the normal to the ab plane, with a harmonic mean of 35.0. Their density-of-states mass, with all bands and valleys, is 21.2 mₑ. At the edge's own wavevector, the next band lies 0.04 eV lower. Among the states within 0.1 eV of the edge, that vertical distance falls to zero."], "on_the_method": {"known_error": "We have no test on crystals of molecules or on bands as narrow as its holes', whose masses depend strongly on the functional, and whose real carriers often hop as small polarons."}}, "run_times": {"this_property": ["r²SCAN+rVV10 single point with band energies, 7 runs (62 atoms, 20 k-points): from 6 s (bands at 1 k-point) to 46 s (bands at 320 k-points) on 16 vCPUs, summing to 2.9 min.", "BoltzTraP2, band interpolation and Boltzmann transport (62 atoms, 10 bands, 378 irreducible k-points): 22 s on 4 vCPUs (AMD EPYC).", "Together these used 47 vCPU-minutes."]}}